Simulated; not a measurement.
{"formula": "Rb3Tl2NpSe6", "space_group": "C2/m", "property": "relaxed structure and formation energy", "method": {"name": "r²SCAN+rVV10", "program": "dft", "known_error": "On compounds of Pa to Cm in our tests, with or without rVV10, it missed over 50 measured formation enthalpies by 0.07 to 0.08 eV per atom and 147 volumes by 2.2% on average."}, "notes": ["A learned potential took the relaxation's first steps, and DFT finished it. No distortion of lower symmetry was looked for, except any that an order of spins or orbitals brings, so the crystal may be unstable against one.", "The values with spin–orbit coupling rest on a further run, with no atom moved and the spins started along c. All the others leave it out. With Pa to Cm we haven't tested the coupling's effect on the formation energy against measurement, and it can differ much between functionals and between programs.", "The hull is built from a list of measured and predicted phases of these elements, in the same method. Most of those were relaxed by a learned potential and then loosely by DFT, which in a few left the potential's cell as it was.", "In our tests the cohesive energies of Th to Cm missed by up to 1 eV per atom.", "Without spin–orbit coupling, which lowers free atoms of Tl, Pb, Bi and Po, the cohesive energy is too high.", "The states at the Fermi level are averaged over about 0.1 eV.", "A label such as Rb1 counts that element's sites, in the structure's order.", "The formation energy is relative to bcc Rb, hcp Tl, α-Np and trigonal Se.", "Our list of phases has no other structure of this formula, so none was compared.", "A partly filled 5f shell has several states in r²SCAN, and a calculation can end in one that is up to 0.1 eV per atom above the lowest, with another gap and another ranking of the magnetic orders.", "The moments on neptunium are the spins alone, without the orbital moment, which opposes the spin and is usually as large or larger. The real moments on neptunium, and their order, may be quite different, or they may vanish.", "Neptunium has no stable isotope, so this crystal is radioactive.", "r²SCAN puts the filled 5f levels of neptunium too high and the empty ones too low, which can close a gap, and then makes its magnetic order unreliable.", "r²SCAN+rVV10 can give a metal moments that are too large, or that the real one lacks, and can choose the wrong order."], "caution": "Some of these results are doubtful; see the notes after them.", "values": {"formation_energy_eV_per_atom": -1.064, "energy_above_hull_meV_per_atom": 79, "cohesive_energy_eV_per_atom": 3.42, "band_gap_eV": 0.0, "states_at_fermi_level_per_eV_per_atom": 0.42, "unenhanced_sommerfeld_coefficient_mJ_per_K2_per_mol_of_atoms": 0.99, "density_g_per_cm3": 6.14, "volume_Å3_per_atom": 30.99, "magnetic_order": "ferromagnetic", "kind_of_order_is_decided_in_this_method": false, "net_moment_μB_per_formula_unit": 3.3, "formation_energy_with_spin_orbit_eV_per_atom": -1.048, "band_gap_with_spin_orbit_eV": 0.0, "states_at_fermi_level_with_spin_orbit_per_eV_per_atom": 0.42, "dimensions_of_bonding": 3, "is_polar": false, "nearest_neighbours_Å": {"Np–Se": 2.84, "Tl–Se": 2.95, "Rb–Se": 3.39}, "neighbours": {"Rb1": "6 Se (4 at 3.39 and 2 at 3.47 Å) [RbSe₆ octahedron, angles 74 to 106°]", "Rb2": "6 Se (2 at 3.39, 2 at 3.42 and 2 at 3.44 Å) [RbSe₆ octahedron, angles 74 to 105°]", "Tl": "6 Se (2 at 2.95, 2 at 2.97 and 2 at 2.98 Å) [TlSe₆ octahedron, angles 83 to 94°]", "Np": "6 Se at 2.84 Å [NpSe₆ octahedron]", "Se1": "1 Np at 2.84 Å, 2 Tl at 2.97 Å and 3 Rb (2 at 3.42 and 1 at 3.47 Å)", "Se2": "1 Np at 2.84 Å, 2 Tl at 2.95 and 2.98 Å and 3 Rb (2 at 3.39 and 1 at 3.44 Å)"}, "lowest_mixture_of_other_formulas": [{"formula": "RbTlSe2", "space_group": "I4/mcm", "share_of_atoms": 0.476, "formation_energy_eV_per_atom": -0.816, "structure_is_by_analogy": true}, {"formula": "Rb2NpSe3", "space_group": "C2/m", "share_of_atoms": 0.381, "formation_energy_eV_per_atom": -1.604, "structure_is_from": "Alexandria"}, {"formula": "Tl4NpSe4", "space_group": "C2/m", "share_of_atoms": 0.107, "formation_energy_eV_per_atom": -0.881, "structure_is_from": "Alexandria"}, {"formula": "RbNp2Se6", "space_group": "Immm", "share_of_atoms": 0.036, "formation_energy_eV_per_atom": -1.401, "structure_is_by_analogy": true}], "energy_above_that_mixture_meV_per_atom": 79}, "structure": {"cell": {"a": 7.366, "b": 12.77, "c": 8.27, "beta": 107.05}, "sites": [["Rb", "2a", 0, 0, 0], ["Rb", "4g", 0, 0.3262, 0], ["Tl", "4h", 0, 0.165, 0.5], ["Np", "2d", 0, 0.5, 0.5], ["Se", "4i", 0.2489, 0, 0.7036], ["Se", "8j", 0.2268, 0.3397, 0.6988]], "relaxed_in": "r²SCAN+rVV10", "before_relaxation": {"source": "a calculated one from the Alexandria database", "space_group": "C2/m", "cell": {"a": 7.962, "b": 13.65, "c": 8.035, "beta": 109.17}, "sites": [["Rb", "2a", 0, 0, 0], ["Rb", "4g", 0, 0.3197, 0], ["Tl", "4h", 0, 0.1646, 0.5], ["Np", "2d", 0, 0.5, 0.5], ["Se", "4i", 0.2915, 0, 0.7006], ["Se", "8j", 0.2058, 0.3589, 0.6964]]}}, "notes_on_the_results": {"notes": ["Opposed spins lay about as low or lower in the rougher runs, and that order may not have been relaxed in the structure by which parallel spins then gained, so the kind of order isn't decided.", "Through its 6 Se, Tl shares edges with 3 Tl and 3 Np. Through its 6 Se, Np shares edges with 6 Tl. That count leaves out Rb."]}, "run_times": {"relaxation_and_ground_state": ["The learned potential PET-OMat, first guess at the structure, which DFT may not use (12 atoms): 9 s on 4 vCPUs (AMD EPYC).", "r²SCAN+rVV10 single point (12 atoms, 3×3×3 k-mesh, spin-polarised): 17 min on 4 vCPUs (Intel Xeon).", "r²SCAN+rVV10 single point, 23 runs (spin-polarised): from 44 s (24 atoms, 42 k-points, light settings) to 11 min (12 atoms, 96 k-points, light settings) on 16 vCPUs, summing to 76 min.", "r²SCAN+rVV10 single point, 3 runs (spin-polarised): from 13 min (24 atoms, 64 k-points, light settings) to 45 min (24 atoms, 140 k-points) on 32 vCPUs (Intel Xeon), summing to 76 min.", "r²SCAN+rVV10 relaxation, 3 runs (spin-polarised): from 3.6 min (12 atoms, 96 k-points, 13 steps) to 9.1 min (24 atoms, 60 k-points, 4 steps) on 16 vCPUs, summing to 17 min.", "r²SCAN+rVV10 relaxation (24 atoms, 60 k-points, spin-polarised, 3 steps): 32 min on 32 vCPUs (Intel Xeon).", "r²SCAN+rVV10 single point, with its SCF unconverged, 3 runs (spin-polarised): from 14 min (12 atoms, 280 k-points) to 26 min (24 atoms, 140 k-points) on 16 vCPUs (Intel Xeon), summing to 55 min.", "r²SCAN+rVV10 relaxation, with its SCF unconverged (24 atoms, 60 k-points, spin-polarised): 4.7 min on 16 vCPUs (AMD EPYC).", "r²SCAN+rVV10 single point with band energies, with its SCF unconverged (24 atoms, 140 k-points, bands at 196 k-points, spin-polarised): 30 min on 16 vCPUs (Intel Xeon).", "r²SCAN+rVV10 single point with band energies (24 atoms, 140 k-points, bands at 196 k-points, spin-polarised): 60 min on 32 vCPUs (Intel Xeon).", "r²SCAN+rVV10 single point with density of states (24 atoms, 32 k-points, 256-point k-mesh for the density of states, spin-polarised): 14 min on 16 vCPUs (AMD EPYC).", "r²SCAN+rVV10+SOC single point with density of states (24 atoms, 32 k-points, 256-point k-mesh for the density of states): 64 min on 32 vCPUs (Intel Xeon).", "Together these used 177 vCPU-hours."]}}